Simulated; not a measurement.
{"property": "capture of carriers at a defect's level", "host": "4H-SiC", "formula": "SiC", "space_group": "P6_3mc", "defect": "F on a site of C next to Sc on a site of Si", "symbol": "F_C–Sc_Si", "level": "(0/-1)", "lies_on": "the hexagonal site of Si and the quasi-cubic site of C", "series": ["Capture at the levels of F_C–Sc_Si in 4H-SiC", "Capture at the (0/-1) level of F_C in 4H-SiC, alone and with a neighbouring defect", "Capture at the (0/-1) level of Sc_Si in 4H-SiC, alone and with a neighbouring defect"], "method": "Every value is calculated by DFT, and not measured, in our plane-wave PAW DFT code. Each is under its method's name: the screened hybrid HSE06; DD-r²SCAN, which is r²SCAN with a share of 1/ε∞ = 0.151 of unscreened exact exchange; the middle-range hybrid HISS; or plain r²SCAN, whose gap is too narrow. The cell has 160 sites, on r²SCAN's lattice, with a shifted 2×2×2 k-mesh and smooth cutoffs centred on 510 eV (HSE06 and HISS) and 570 eV (DD-r²SCAN and r²SCAN). Each charge's start came from a search of many sites, shapes and spins in r²SCAN and HSE06, on an earlier build. HSE06 relaxed those starts. To find two states that a downhill path joins, one charge's structure is then given the other charge and relaxed. Each method relaxed both states at those spins, and followed each along the line through the minima, with closed shells kept unpolarised. Lower electronic states were searched for at both minima's structures, and not at the other points. The points take a looser SCF tolerance than the default, which moved a test's energy by under 0.2 meV. Where the carrier leaves its orbital on the defect, the difference of the two curves is extended as a straight line. Levels have Kumagai and Oba's correction (Phys. Rev. B 89, 195205), and count from that method's own band edges. The ions beyond the cell are added, as a second vibration that a point charge displaces, to the relaxation energies, Huang–Rhys factors, light, barriers and cross-sections. Cross-sections follow Alkauskas, Yan and Van de Walle (Phys. Rev. B 90, 075202), on each method's anharmonic curves. All take HSE06's electron–phonon coupling with the bands within 26 meV of the edge, uncorrected for the cell's charge, and a point charge's Sommerfeld factor at HSE06's harmonic mean mass. That analysis is by our own code. There is no spin–orbit coupling, dispersion term, vibrational entropy or narrowing of the gap by vibrations.", "lab_check": {"result": "This kind missed most of the marks that were set before it was compared with measurements. Only its levels passed. The figures are HSE06's, mostly for Si, Ge and GaN, and no gate oxide or silicon nitride was checked.", "levels": "Passed in HSE06 and DD-r²SCAN, and missed in the other two. 55 of 57 were found, and missed by 0.13 eV on average (10% of the gap), and by up to 0.67. DD-r²SCAN's missed by 0.13, HISS's by 0.18 and r²SCAN's by 0.28. Differences within a host missed by 0.14 eV, which is 90% of their mean size, though those over 0.2 eV had the right sign in 93% of pairs. The only three in oxides (Ga₂O₃ and ZnO) were all about 0.4 eV too shallow (34 to 71% of their depth). HSE06's gaps of GaN and AlN are 8% too narrow, and the other hybrids' 5 to 16% too wide. Oxides' gaps may be further off.", "relaxation_energies": "Missed. 20 were too large by 0.17 eV on average (53% of the measured mean), as an offset and not a factor, and the other hybrids' were larger still. In GaN about 0.07 eV of that comes from how the measured ones are defined. Changes within a host were good to 28%, and those over 0.1 eV had the right sign in 96% of pairs. Ten phonon energies were 37% too low, largely as they leave out the ions beyond the cell.", "light": "Missed. All 16 energies were too low, by 0.45 eV on average (17%; DD-r²SCAN's missed by 12% and HISS's by 11%) and by up to 1.3 in ZnO, though changes over 0.2 eV within a host all had the right sign. Ten widths in GaN were within 11% on average, but their order was unreliable.", "cross_sections": "Missed badly. 30 of 44 got a value. The 16 that release under three times their relaxation energy were off by a median factor of 10, and by up to 10⁵. The other 14 were off by a median factor of about 6,000, and by up to 10¹⁰ or more, nearly all too low, as were all 7 at attractive centres.", "barriers": "Missed. The cross-sections' own had a value for only 11, which missed by 0.02 eV on average, or as much as their size. Of the 16 classical barriers on the curves, 8 were under 0.1 eV, and the rest were 0.12 to 2.3 eV. So a high barrier or a small cross-section here doesn't show that the real capture is slow."}, "known_error": "A random sample, of 69 levels of 25 defects, was repeated in HSE06 in a cell about twice as large, at one k-point. In gaps over 2 eV the levels moved by 0.3% of the gap on average, the relaxation energies by 1.5% of their mean and the barriers by 5% of theirs. In narrower gaps those were 1.3%, 7% and 27%, the last mostly in a few cases. Cross-sections typically moved under twofold, but at worst by over 10⁵ (in Ge). By the later, fuller set of those repeats, about one in nine distances between the minima, and one in seven Huang–Rhys factors, moved by 10% or more. Searching 26 crossings in all coordinates changed their barriers by about 20% of their mean, and lowered 5 by over 0.1 eV. In a small cell, VASP's HSE06 repeated 172 sums of the two relaxation energies to 0.3% of their mean in the wider gaps, and to 0.5% in the narrower. In one more it ended in another electronic state, and was 55% higher. A barrier that rests on an extended curve is rough. Searching 61 defects again, with three times the random moves, found a lower state at 7 of their 183 stable charges (4%).", "definitions": "Q is the mass-weighted distance along the straight line from the higher charge's minimum (x = 0) to the lower's (x = 1). A charge's relaxation energy is its energy at the other's structure above its own minimum. Its phonon energy is from the cell's curvature along Q about that minimum, and its Huang–Rhys factor counts the phonons in its relaxation. A barrier on the curves is the least classical energy at which the two states meet, with the carrier at its band's edge. Tunnelling or a crossing off the line can make a real activation energy far lower, and a repulsive centre's field adds to it. Marcus's is (released − λ)²/4λ, for the mean relaxation energy λ, where the two are within twofold. A capture is inverted if it releases more than the final charge's relaxation energy. Light's energies are vertical ones, between the level and that band's edge. They're given where they lie in the gap and both charges keep the carrier on the defect, and don't show that it glows. A width is at half height, for a Gaussian. It takes one vibration along the line for all those in the cell, and so is narrower than they would give wherever soft and stiff ones both take part. A cross-section is for direct capture by many phonons alone, into one final structure, and is the coefficient over √(3kT/m), with the density-of-states mass. It leaves out capture through excited or hydrogen-like states, other vibrations, Auger capture and light, so a real one can be far larger. The carrier is taken to be in its band, though many oxides trap holes by themselves. A host's atom between the sites, with an empty site beside it, has sometimes just swung aside by about 1 Å, with its bonds whole. A small v is a vacancy.", "band_gap_eV": {"HSE06": 3.14, "DD-r²SCAN": 3.5, "HISS": 3.68, "r²SCAN": 2.61}, "level_above_valence_band_eV": {"HSE06": 2.78, "DD-r²SCAN": 2.88, "HISS": 3.08, "r²SCAN": 2.37}, "distance_between_the_minima_u½Å": {"HSE06": 1.52, "DD-r²SCAN": 1.52, "HISS": 1.65, "r²SCAN": 1.42}, "longest_move_of_an_atom_Å": {"HSE06": 0.11, "DD-r²SCAN": 0.11, "HISS": 0.13, "r²SCAN": 0.11}, "part_of_each_relaxation_energy_from_ions_beyond_the_cell_eV": 0.09, "states": [{"charge": 0, "net_spin_μB": 0, "structure_in_HSE06": "One F lies 0.82 Å from a 4-fold site of C, with 1 Si at 1.63 Å and 1 Sc at 2.01 Å. One Sc lies on a 4-fold site of Si, with 1 F at 2.01 Å and 3 C at 2.11 to 2.12 Å. Those two atoms are 2.01 Å apart.", "relaxation_energy_eV": {"HSE06": 0.48, "DD-r²SCAN": 0.49, "HISS": 0.55, "r²SCAN": 0.44}, "phonon_energy_meV": {"HSE06": 37, "DD-r²SCAN": 37, "HISS": 36, "r²SCAN": 37}, "Huang_Rhys_factor": {"HSE06": 11.0, "DD-r²SCAN": 12.0, "HISS": 13.0, "r²SCAN": 10.0}}, {"charge": -1, "net_spin_μB": 1, "structure_in_HSE06": "One F lies 0.85 Å from a 4-fold site of C, with 1 Si at 1.60 Å and 1 Sc at 2.03 Å. One Sc lies on a 4-fold site of Si, with 1 F at 2.03 Å and 3 C at 2.13 to 2.17 Å. Those two atoms are 2.03 Å apart.", "relaxation_energy_eV": {"HSE06": 0.45, "DD-r²SCAN": 0.47, "HISS": 0.53, "r²SCAN": 0.41}, "phonon_energy_meV": {"HSE06": 38, "DD-r²SCAN": 39, "HISS": 39, "r²SCAN": 39}, "Huang_Rhys_factor": {"HSE06": 10.0, "DD-r²SCAN": 11.0, "HISS": 12.0, "r²SCAN": 9.0}}], "electron_capture": {"reaction": "F_C–Sc_Si(0) + e⁻ → F_C–Sc_Si(-1)", "centre": "neutral", "energy_released_eV": {"HSE06": 0.36, "DD-r²SCAN": 0.62, "HISS": 0.6, "r²SCAN": 0.24}, "barrier_rests_on_an_extended_curve_in": "DD-r²SCAN and HISS", "barrier_on_the_curves_eV": {"HSE06": 0.01, "DD-r²SCAN": 0.01, "HISS": 0.0, "r²SCAN": 0.02}, "Marcus's_barrier_eV": {"HSE06": 0.01, "DD-r²SCAN": 0.01, "HISS": 0.0, "r²SCAN": 0.02}, "emitted_light_eV": {"DD-r²SCAN": 0.15, "HISS": 0.07}, "absorbed_light_that_frees_the_carrier_eV": {"HSE06": 0.84, "DD-r²SCAN": 1.12, "HISS": 1.15, "r²SCAN": 0.67}, "direct_multiphonon_cross_section_at_300_K_cm²": {"HSE06": 4.7e-15, "DD-r²SCAN": 4.8e-15, "HISS": 6.5e-15, "r²SCAN": 2.4e-15}, "its_range_among_the_hybrids_in_decades": 0.1, "in_HSE06": {"coupling_eV_per_u½Å": 0.037, "coupling_taken_at": "F_C–Sc_Si(-1)", "Sommerfeld_factor_at_300_K": 1.0, "coefficient_at_300_K_cm³_per_s": 9.3e-08, "cross_section_cm²": {"150 K": 7.7e-15, "450 K": 3.4e-15}, "its_activation_energy_near_300_K_eV": -0.02}}, "hole_capture": {"reaction": "F_C–Sc_Si(-1) + h⁺ → F_C–Sc_Si(0)", "centre": "attractive", "energy_released_eV": {"HSE06": 2.78, "DD-r²SCAN": 2.88, "HISS": 3.08, "r²SCAN": 2.37}, "barrier_on_the_curves_eV": {"HSE06": "over 2.5", "DD-r²SCAN": "over 2.5", "HISS": "over 2.5", "r²SCAN": "over 2.5"}, "Marcus's_barrier_eV": {"HSE06": "over 2.5", "DD-r²SCAN": "over 2.5", "HISS": "over 2.5", "r²SCAN": 2.24}, "emitted_light_eV": {"HSE06": 2.3, "DD-r²SCAN": 2.39, "HISS": 2.53, "r²SCAN": 1.93}, "its_width_at_0_K_eV": {"HSE06": 0.38, "DD-r²SCAN": 0.38, "HISS": 0.4, "r²SCAN": 0.37}, "absorbed_light_that_frees_the_carrier_eV": {"DD-r²SCAN": 3.35, "HISS": 3.61}, "doubts_on_the_cross_section": "In HSE06 the capture releases over three times its relaxation energy, where one vibration gives far too little, and other routes usually take over. An attractive centre often captures much faster through its hydrogen-like states.", "direct_multiphonon_cross_section_at_300_K_cm²": {"HSE06": "under 1e-24", "DD-r²SCAN": "under 1e-24", "HISS": "under 1e-24", "r²SCAN": "under 1e-24"}, "in_HSE06": {"coupling_eV_per_u½Å": 0.011, "coupling_taken_at": "F_C–Sc_Si(0)", "Sommerfeld_factor_at_300_K": 13.0}}, "agreement_between_methods": {"the_level_lies": {"in the gap's upper half": "HSE06, DD-r²SCAN, HISS and r²SCAN"}, "the_lower_barrier_on_the_curves_is": {"the electron's": "HSE06, DD-r²SCAN, HISS and r²SCAN"}, "the_electron's_capture_is": {"not inverted": "HSE06 and r²SCAN", "inverted": "DD-r²SCAN and HISS"}, "the_hole's_capture_is": {"inverted": "HSE06, DD-r²SCAN, HISS and r²SCAN"}, "range_of_λ_among_the_hybrids_as_percent_of_its_mean": 15}, "atoms_in_HSE06": {"orbital_that_takes_the_carrier": "By Löwdin's projections at x = 0.5 and one k-point, which can make like atoms differ, it has 21% on Si2 (mostly p), 21% on Si3 (mostly p) and 18% on Sc1 (mostly d), and 9% on the half of the atoms that is furthest from the defect.", "bonds_and_near_distances_that_change_most_Å_from_0_to_-1": ["Sc1–Si3 2.99 → 2.83", "Sc1–Si2 2.98 → 2.83", "Si5–C5 1.929 → 1.879", "C2–Sc1 2.117 → 2.167", "C3–Sc1 2.117 → 2.167", "Si4–C4 1.928 → 1.879", "Si2–C6 1.866 → 1.913", "C7–Si3 1.870 → 1.916"], "columns": "atom | place at x = 0, in Å from the defect's middle | move to x = 1, in Å | moments at x = 0 and 1, in μB | Bader charges likewise", "nearest_atoms": ["F1 | 0.61 -0.35 -0.71 | 0.08 -0.04 -0.05 | 0.00 0.04 | -0.94 -0.94", "Sc1 | -0.61 0.35 0.71 | 0.10 -0.05 0.00 | 0.00 0.21 | 1.82 1.78", "Si1 | 0.74 -0.42 -2.33 | 0.01 -0.01 -0.03 | 0.00 0.00 | 2.99 2.99", "C1 | -0.74 0.42 2.81 | 0.01 0.00 0.01 | 0.00 0.00 | -2.76 -2.78", "C2 | -0.77 2.35 0.03 | 0.02 -0.01 0.00 | 0.00 0.00 | -2.73 -2.77", "C3 | -2.42 -0.51 0.02 | 0.02 -0.02 0.00 | 0.00 0.00 | -2.73 -2.77", "Si2 | 0.89 -2.22 0.89 | -0.11 0.01 0.01 | 0.00 0.18 | 2.13 1.92", "Si3 | 2.37 0.34 0.89 | -0.07 0.09 0.01 | 0.00 0.17 | 2.13 1.92", "C4 | 2.26 2.12 0.11 | 0.04 0.08 -0.01 | 0.00 0.04 | -2.78 -2.83", "C5 | -0.71 -3.01 0.11 | -0.04 -0.09 -0.01 | 0.00 0.04 | -2.78 -2.83", "C6 | 2.33 -3.10 0.10 | -0.04 0.02 0.01 | 0.00 0.00 | -2.86 -2.84", "C7 | 3.86 -0.47 0.10 | -0.04 0.03 0.01 | 0.00 0.00 | -2.85 -2.84", "Si4 | 3.82 3.06 0.73 | 0.01 0.03 -0.01 | 0.00 0.02 | 2.83 2.85", "Si5 | -0.74 -4.84 0.72 | -0.02 -0.03 -0.01 | 0.00 0.02 | 2.83 2.85"]}, "curves_in_HSE06": {"columns": "x | Q in u½Å | the cell's energy in eV above its own minimum, of F_C–Sc_Si(0) | of F_C–Sc_Si(-1). Brackets mark a point that the curve leaves out, as one charge's electrons are changing their state there or before it, and a dash one that wasn't obtained.", "points": ["-2.77 | -4.21 | 2.606 | –", "-2.02 | -3.07 | 1.397 | –", "-1.30 | -1.98 | 0.590 | (1.318)", "-0.61 | -0.93 | 0.133 | (0.824)", "0.00 | 0.00 | 0.000 | 0.361", "0.25 | 0.38 | 0.023 | 0.209", "0.50 | 0.76 | 0.095 | 0.096", "0.75 | 1.14 | 0.216 | 0.025", "1.00 | 1.52 | 0.389 | 0.000", "1.60 | 2.43 | 1.027 | 0.154", "2.17 | 3.30 | 1.943 | 0.616", "2.74 | 4.17 | 3.152 | 1.411", "3.33 | 5.07 | 4.710 | 2.605"]}, "host_crystal": {"primitive_cell_Å": ["3.0779 0.0000 0.0000", "-1.5390 2.6655 0.0000", "0.0000 0.0000 10.0772"], "supercell_matrix": [[0, 4, 0], [2, -1, -1], [-5, -2, 0]], "nearest_image_Å": 12.3, "means_over_directions_in_r²SCAN": {"optical_permittivity": 6.64, "static_permittivity": 10.0, "mean_longitudinal_optical_phonon_meV": 121}, "masses_of_one_band_and_valley_in_HSE06": {"electron": {"density_of_states": 0.35, "harmonic_mean": 0.34}, "hole": {"density_of_states": 1.6, "harmonic_mean": 0.68}}}, "run_times": ["HSE06 relaxation and search for lower electronic states in our DFT code, 3 runs (160 atoms): 25 to 34 s each on one H100.", "HSE06 in our DFT code: both charges' relaxations, the points of both curves, and the searches for lower electronic states (160 atoms): 230 s on one H100.", "HSE06 relaxation of the perfect supercell, and band edges in the primitive cell, in our DFT code (160 atoms): 17 s on one H200.", "HSE06 electron–phonon couplings with the band edges in our DFT code (160 atoms): 143 s on one H100.", "DD-r²SCAN in our DFT code: both charges' relaxations, the points of both curves, and the searches for lower electronic states (160 atoms): 321 s on one H100.", "DD-r²SCAN relaxation of the perfect supercell, and band edges in the primitive cell, in our DFT code (160 atoms): 17 s on one H200.", "HISS in our DFT code: both charges' relaxations, the points of both curves, and the searches for lower electronic states (160 atoms): 265 s on one H100.", "HISS relaxation of the perfect supercell, and band edges in the primitive cell, in our DFT code (160 atoms): 24 s on one H200.", "r²SCAN in our DFT code: both charges' relaxations, the points of both curves, and the searches for lower electronic states (160 atoms): 1,715 s on 32 vCPUs (AMD EPYC 9755).", "r²SCAN relaxation of the perfect supercell, and band edges in the primitive cell, in our DFT code (160 atoms): 28 s on 32 vCPUs (AMD EPYC)."]}